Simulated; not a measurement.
{"formula": "Ag2SiSe3", "space_group": "P2_1/c", "property": "point defect", "of": {"defect": "interstitial H"}, "method": {"name": "DD-RSH-CAM supercell at one k-point, with the atoms held where r²SCAN left them after a search in PBEsol, and corrected for its size", "program": "VASP 6.6.1, with our DFT code for the band gap and the permittivities, and pydefect 0.10.1 for the correction", "known_error": "Hydrogen's levels were 0.13 eV from measured ones on average in eight semiconductors."}, "notes": ["Charges from +1 to −1 were calculated, in a supercell of 48 atoms whose images lie 9.8 Å apart. There, at one mean-value k-point, away from Γ, VASP relaxed twelve defect structures with PBEsol, and then, with r²SCAN, the best at each charge that the defect held. A relaxation stops, often at its first step in the second functional, once it is predicted to gain under 4 meV more in the first or 8 meV in the second, and that gain is counted. One that runs out of steps may have up to 50 meV left. The size correction (after Kumagai and Oba) uses a static permittivity of 10.3 to 12.2 by axis.", "Only its likeliest places were calculated, so a lower one may have been missed. Only the nearest neighbours are listed, so longer bonds may be left out.", "The remaining notes are on the crystal's structure and ground state.", "r²SCAN puts Cu's and Ag's filled d levels too high, so such a compound's gap is typically 0.6 to 1.1 eV too narrow, and can close."], "values": {"host_band_gap_eV": 2.16, "stable_charges": [1, -1], "transition_levels": [{"charges": "+1/-1", "above_valence_band_eV": 1.25, "below_conduction_band_eV": 0.92}]}, "structure": {"cell": {"a": 6.865, "b": 6.967, "c": 13.838, "beta": 117.86}, "sites": [["Ag", "4e", 0.013, 0.1344, 0.3654], ["Ag", "4e", 0.266, 0.5412, 0.7605], ["Si", "4e", 0.341, 0.6551, 0.4993], ["Se", "4e", 0.0387, 0.7473, 0.8476], ["Se", "4e", 0.3448, 0.1772, 0.0239], ["Se", "4e", 0.3874, 0.6964, 0.1523]], "relaxed_in": "r²SCAN", "starting_structure": "a guess, made by putting other elements into another crystal's structure, and relaxing or resizing it with learned potentials"}, "ground_state": {"method": "r²SCAN", "program": "our DFT code", "energy_above_hull_meV_per_atom": 18, "magnetic_order": "none"}, "notes_on_the_results": {"notes": ["VASP then ran DD-RSH-CAM on three of the defect's structures and on the perfect cell, with the atoms held. Those are the states that were stable in r²SCAN or might become so, and the hybrid hasn't tested any other charge. The valence-band top is the perfect cell's highest level, moved by r²SCAN's step from its k-point to the true top, and the gap of 2.2 eV is DD-RSH-CAM's by our DFT code. DD-RSH-CAM's share of exact exchange falls from 100% at short range to 14% at long range, which is the inverse of the crystal's electronic permittivity, and is half way between at 0.4 Å.", "As the Fermi level rises through the gap, the defect's charge goes from +1 to −1. (+1/−1) lies 1.25 eV above the valence-band top and 0.92 eV below the conduction-band bottom. It takes more than one electron at once (negative U), and there the charge 0 lies 0.90 eV higher by a hydrogen-like estimate.", "Counting from the valence-band top, the study from r²SCAN's energies, in HSE06's gap of 1.7 eV, has (+1/−1) at 0.85 eV. That puts (+1/−1) 0.84 eV below HSE06's conduction-band bottom.", "At a charge of +1, it has 1 Se at 1.48 Å. At a charge of −1, it has 1 Si at 1.49 Å, and one Ag atom has moved 1.4 Å off its site.", "The remaining notes are on the crystal's structure and ground state.", "An estimate puts this formula's other structure higher. It rests on a stored DFT result in our DFT code's r²SCAN+rVV10, shifted by a fit to the scale of our DFT code's r²SCAN. Only the shift depends on a structure that a learned potential relaxed."]}, "run_times": {"this_property": ["Our DFT code, r²SCAN DFPT permittivity and Born charges with their ground state (24 atoms, 48 k-points, further k-points of its own for the field's response): 5.1 min on 16 vCPUs (AMD EPYC).", "Our DFT code, RPA@r²SCAN dielectric matrix at one q-point with its ground state (24 atoms, 2 k-points, 2,441 empty bands, 100 eV screening cutoff): 2.7 min on 16 vCPUs (AMD EPYC).", "Our DFT code, DD-RSH-CAM single point (24 atoms, 36 k-points): 8.2 min on 32 vCPUs (AMD EPYC).", "Our DFT code, DD-RSH-CAM's screened stand-in single point with band energies (24 atoms, 36 k-points, bands at 3 k-points): 12 min on 32 vCPUs (AMD EPYC).", "Our DFT code, r²SCAN single point (24 atoms, 18 k-points): 22 s on 4 vCPUs (AMD EPYC).", "Our DFT code, HSE06 single point with band energies (24 atoms, 36 k-points, bands at 3 k-points): 8.3 min on 32 vCPUs (AMD EPYC).", "Our DFT code, r²SCAN single point with band energies (24 atoms, 36 k-points, bands at 4 k-points): 13 s on 16 vCPUs (AMD EPYC).", "Our DFT code, r²SCAN DFPT Γ-point phonons, permittivity and Born charges with their ground state (24 atoms, 48 k-points, further k-points of its own for the field's response): 8.9 min on 16 vCPUs (AMD EPYC).", "pydefect, finite-size charge corrections, 14 runs: 2 to 4 s each on 4 vCPUs, summing to 38 s.", "Its runs, timed or not, include those on the perfect crystal, and the semilocal search for the defect's structures."]}}